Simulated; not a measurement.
{"formula": "Y2MoCrC3", "space_group": "Cm", "property": "electric field gradients and quadrupole couplings", "method": {"name": "r²SCAN", "program": "dft", "known_error": "In our tests on 74 crystals, none a known magnet or with a U, 83 quadrupole couplings lay typically 10% from the measured ones, but small ones can be far off, and in four salts with nearly degenerate d orbitals Fe's Mössbauer splittings were mostly 1.6 to 3 times too large."}, "notes": ["The gradients are for atoms at rest. Vzz is the tensor's principal value of largest size. A coupling is the size of eQVzz/h, for the isotope's tabulated quadrupole moment Q (Stone, IAEA, INDC(NDS)-0833, 2021). A site's number counts its element's sites in the structure's order.", "The gradients are those of the magnetic state, whose order, uneven filling of the orbitals or slight distortion can give a site a gradient or an asymmetry that the structure's symmetry forbids. Where it makes a site's atoms differ, the largest is given. An NQR line leaves out the hyperfine field of that order, which would split it.", "The remaining notes are on the crystal's structure and ground state.", "r²SCAN puts the magnetic metals Cr, Fe and Co too low in energy beside many of their compounds, so one that has been made can seem unstable, most of all where that element is among its competing phases.", "r²SCAN can give a metal moments that are too large, or that the real one lacks, and can choose the wrong order."], "values": {"sites": {"Y1": {"Vzz_1e21_V_per_m2": -8.69, "asymmetry": 0.58}, "Y2": {"Vzz_1e21_V_per_m2": -6.93, "asymmetry": 0.38}, "Mo": {"Vzz_1e21_V_per_m2": -3.77, "asymmetry": 0.35, "isotope": "95Mo", "quadrupole_coupling_size_MHz": 2.0, "highest_NQR_line_MHz": 0.587}, "Cr": {"Vzz_1e21_V_per_m2": -1.31, "asymmetry": 0.61, "Vzz_axis": "at 35° to its shortest bond (to C)", "isotope": "53Cr", "quadrupole_coupling_size_MHz": 4.74, "highest_NQR_line_MHz": 2.51}, "C1": {"Vzz_1e21_V_per_m2": 1.25, "asymmetry": 0.59}, "C2": {"Vzz_1e21_V_per_m2": -1.73, "asymmetry": 0.78}, "C3": {"Vzz_1e21_V_per_m2": 1.17, "asymmetry": 0.69}}}, "structure": {"cell": {"a": 10.887, "b": 3.409, "c": 5.61, "beta": 106.44}, "sites": [["Y", "2a", 0, 0, 0], ["Y", "2a", 0.2163, 0, 0.6375], ["Mo", "2a", 0.4531, 0, 0.4383], ["Cr", "2a", 0.7615, 0, 0.205], ["C", "2a", 0.3171, 0, 0.0879], ["C", "2a", 0.6101, 0, 0.3141], ["C", "2a", 0.8793, 0, 0.5555]], "relaxed_in": "r²SCAN", "starting_structure": "a calculated one from the Open Quantum Materials Database"}, "ground_state": {"method": "r²SCAN", "program": "dft", "energy_above_hull_meV_per_atom": 30, "magnetic_order": "ferromagnetic"}, "notes_on_the_results": {"notes": ["By Löwdin's projections, Cr's d orbitals hold 5.01 electrons, and dxy + dx²−y² − (dxz + dyz)/2 − dz² is −0.02, with z along the axis of Vzz. These counts move charge from anions to cations, so they compare only between sites with like neighbours, and to about 0.03 electron. A positive imbalance makes Vzz more positive, but uneven p orbitals, which aren't counted, often outweigh it.", "At Y1, Y2, Mo, C1, C2 and C3, a coarser mesh of k-points may change the gradient by up to a quarter, or by 0.04 × 10²¹ V/m² where it is small."]}, "run_times": {"this_property": ["r²SCAN single point with electric field gradients, 2 runs (7 atoms, spin-polarised): 1.9 min (1,920 k-points) and 3.4 min (4,500 k-points) on 16 vCPUs (AMD EPYC).", "r²SCAN single point (7 atoms, 972 k-points, spin-polarised): 68 s on 16 vCPUs (AMD EPYC).", "Together these used 1.7 vCPU-hours."]}}